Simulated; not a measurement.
{"formula": "MgScO(BO3)", "space_group": "Pmc2_1", "property": "Raman spectrum", "method": {"name": "harmonic modes at Γ, from force constants, Born charges and Raman tensors by perturbation theory in r²SCAN, with Placzek's formula for a powder's areas at 532 nm and 300 K, off resonance", "program": "The DFT code, with our own scripts for the modes, their symmetries and their areas", "known_error": "In our tests on 40 insulators, half of 110 measured Raman lines were met within 1.4%, and nine in ten within 7%; the line of largest area was the one that is measured strongest in 8 of 10 crystals (whose spectra we took from memory), and no efficiency was set against a measured one."}, "notes": ["Strongest means of largest area. Widths aren't calculated, and a narrow line may stand taller.", "Only a few kinds of bond are examined in naming a mode's motion, so it may also stretch others.", "Stability away from Γ wasn't calculated.", "The remaining notes are on the crystal's structure and ground state.", "The gap in r²SCAN is typically 20 to 30% too narrow, by our tests."], "caution": "Some of these results are doubtful; see the notes after them.", "structure": {"cell": {"a": 3.217, "b": 9.445, "c": 9.432}, "sites": [["Mg", "2a", 0, 0.0596, 0], ["Mg", "2a", 0, 0.3163, 0.4782], ["Sc", "2b", 0.5, 0.1667, 0.7064], ["Sc", "2b", 0.5, 0.4451, 0.1983], ["B", "2a", 0, 0.3707, 0.9267], ["B", "2b", 0.5, 0.1249, 0.2724], ["O", "2a", 0, 0.1333, 0.5866], ["O", "2a", 0, 0.2412, 0.8639], ["O", "2a", 0, 0.381, 0.0728], ["O", "2a", 0, 0.497, 0.8495], ["O", "2b", 0.5, 0.0035, 0.3566], ["O", "2b", 0.5, 0.1082, 0.129], ["O", "2b", 0.5, 0.2583, 0.3348], ["O", "2b", 0.5, 0.3678, 0.611]], "relaxed_in": "r²SCAN", "starting_structure": "a calculated one from the Materials Project"}, "values": {"lines_allowed_by_symmetry": 81, "strongest_line_cm-1": 672, "strongest_line_percent_of_area": 7, "strongest_line_efficiency_1e-9_per_cm_per_sr": 10, "total_efficiency_1e-9_per_cm_per_sr": 140, "lines": [{"frequency_cm-1": 112, "symmetry": "A2", "area_percent_of_strongest": 16, "kinetic_energy_and_motion": "Sc 57%, O 36%"}, {"frequency_cm-1": 116, "symmetry": "B1", "area_percent_of_strongest": 5, "kinetic_energy_and_motion": "Sc 49%, O 37%"}, {"frequency_cm-1": 124, "symmetry": "A2", "area_percent_of_strongest": 5, "kinetic_energy_and_motion": "Sc 42%, O 39%, Mg 18%"}, {"frequency_cm-1": 129, "symmetry": "B2", "area_percent_of_strongest": 2, "kinetic_energy_and_motion": "O 46%, Sc 38%"}, {"frequency_cm-1": 132, "symmetry": "A1", "area_percent_of_strongest": 12, "kinetic_energy_and_motion": "Sc 64%, O 33%"}, {"frequency_cm-1": 144, "symmetry": "A2", "area_percent_of_strongest": 30, "kinetic_energy_and_motion": "O 64%, Mg 24%"}, {"frequency_cm-1": 159, "symmetry": "A1", "area_percent_of_strongest": 51, "kinetic_energy_and_motion": "O 39%, Sc 34%"}, {"frequency_cm-1": 175, "symmetry": "A1", "area_percent_of_strongest": 4, "kinetic_energy_and_motion": "O 60%, Sc 20%"}, {"frequency_cm-1": 179, "symmetry": "A2", "area_percent_of_strongest": 3, "kinetic_energy_and_motion": "O 55%, Mg 19%; shifts BO₃ groups"}, {"frequency_cm-1": 183, "symmetry": "B1", "area_percent_of_strongest": 6, "kinetic_energy_and_motion": "Mg 39%, O 35%, Sc 25%"}, {"frequency_cm-1": 184, "symmetry": "B2", "area_percent_of_strongest": 6, "kinetic_energy_and_motion": "Sc 48%, O 33%, Mg 18%"}, {"frequency_cm-1": 189, "symmetry": "B1", "area_percent_of_strongest": 3, "kinetic_energy_and_motion": "O 70%, Sc 22%"}, {"frequency_cm-1": 190, "symmetry": "A1", "area_percent_of_strongest": 76, "kinetic_energy_and_motion": "Sc 41%, O 33%, Mg 25%"}, {"frequency_cm-1": 204, "symmetry": "B1", "area_percent_of_strongest": 1, "kinetic_energy_and_motion": "O 66%, Mg 18%"}, {"frequency_cm-1": 206, "symmetry": "A1", "area_percent_of_strongest": 3, "kinetic_energy_and_motion": "Mg 51%, O 33%"}, {"frequency_cm-1": 222, "symmetry": "A2", "area_percent_of_strongest": 22, "kinetic_energy_and_motion": "O 59%, Sc 23%, Mg 17%"}, {"frequency_cm-1": 231, "symmetry": "B2", "area_percent_of_strongest": 9, "kinetic_energy_and_motion": "O 51%, Mg 31%"}, {"frequency_cm-1": 238, "symmetry": "A2", "area_percent_of_strongest": 1, "kinetic_energy_and_motion": "O 82%"}, {"frequency_cm-1": 238, "symmetry": "B1", "area_percent_of_strongest": 26, "kinetic_energy_and_motion": "O 77%; stretches Sc–O"}, {"frequency_cm-1": 245, "symmetry": "A2", "area_percent_of_strongest": 2, "kinetic_energy_and_motion": "Mg 45%, O 40%, Sc 15%; stretches Mg–O"}, {"frequency_cm-1": 254, "symmetry": "B1", "area_percent_of_strongest": 5, "kinetic_energy_and_motion": "O 48%, Mg 41%; stretches Mg–O"}, {"frequency_cm-1": 255, "symmetry": "B2", "area_percent_of_strongest": "<1", "kinetic_energy_and_motion": "O 42%, Sc 37%, Mg 17%"}, {"frequency_cm-1": 263, "symmetry": "A1", "area_percent_of_strongest": 18, "kinetic_energy_and_motion": "O 54%, Mg 31%"}, {"frequency_cm-1": 278, "symmetry": "A1", "area_percent_of_strongest": 19, "kinetic_energy_and_motion": "O 62%, Sc 21%"}, {"frequency_cm-1": 280, "symmetry": "B2", "area_percent_of_strongest": 3, "kinetic_energy_and_motion": "O 46%, Sc 37%"}, {"frequency_cm-1": 288, "symmetry": "B1", "area_percent_of_strongest": 39, "kinetic_energy_and_motion": "O 82%; turns BO₃ groups"}, {"frequency_cm-1": 289, "symmetry": "A2", "area_percent_of_strongest": "<1", "kinetic_energy_and_motion": "O 90%; turns BO₃ groups"}, {"frequency_cm-1": 305, "symmetry": "B2", "area_percent_of_strongest": 5, "kinetic_energy_and_motion": "O 62%, Sc 21%"}, {"frequency_cm-1": 316, "symmetry": "B2", "area_percent_of_strongest": 7, "kinetic_energy_and_motion": "O 36%, Mg 33%, Sc 26%"}, {"frequency_cm-1": 330, "symmetry": "B2", "area_percent_of_strongest": 27, "kinetic_energy_and_motion": "O 67%, Mg 24%; stretches Mg–O"}, {"frequency_cm-1": 337, "symmetry": "A1", "area_percent_of_strongest": 6, "kinetic_energy_and_motion": "Mg 50%, O 44%; stretches Mg–O"}, {"frequency_cm-1": 343, "symmetry": "A2", "area_percent_of_strongest": 7, "kinetic_energy_and_motion": "O 55%, Mg 39%; stretches Mg–O"}, {"frequency_cm-1": 343, "symmetry": "B2", "area_percent_of_strongest": 6, "kinetic_energy_and_motion": "O 49%, Mg 30%"}, {"frequency_cm-1": 344, "symmetry": "B1", "area_percent_of_strongest": 12, "kinetic_energy_and_motion": "O 53%, Mg 39%; stretches Mg–O"}, {"frequency_cm-1": 349, "symmetry": "A1", "area_percent_of_strongest": 5, "kinetic_energy_and_motion": "O 69%; stretches Mg–O"}, {"frequency_cm-1": 357, "symmetry": "A1", "area_percent_of_strongest": 34, "kinetic_energy_and_motion": "O 61%, Sc 26%; stretches Sc–O"}, {"frequency_cm-1": 360, "symmetry": "B2", "area_percent_of_strongest": 10, "kinetic_energy_and_motion": "Mg 48%, O 31%, Sc 15%"}, {"frequency_cm-1": 361, "symmetry": "A2", "area_percent_of_strongest": 31, "kinetic_energy_and_motion": "O 68%; stretches Mg–O and Sc–O"}, {"frequency_cm-1": 365, "symmetry": "B1", "area_percent_of_strongest": 26, "kinetic_energy_and_motion": "O 79%; stretches Mg–O"}, {"frequency_cm-1": 376, "symmetry": "B2", "area_percent_of_strongest": 30, "kinetic_energy_and_motion": "Mg 53%, O 29%"}, {"frequency_cm-1": 381, "symmetry": "A1", "area_percent_of_strongest": 40, "kinetic_energy_and_motion": "O 57%, Mg 28%; stretches Mg–O and Sc–O"}, {"frequency_cm-1": 382, "symmetry": "B1", "area_percent_of_strongest": 55, "kinetic_energy_and_motion": "O 78%; stretches Sc–O and Mg–O"}, {"frequency_cm-1": 382, "symmetry": "A2", "area_percent_of_strongest": 14, "kinetic_energy_and_motion": "O 81%; stretches Mg–O and Sc–O"}, {"frequency_cm-1": 394, "symmetry": "B2", "area_percent_of_strongest": 20, "kinetic_energy_and_motion": "O 71%; stretches Sc–O"}, {"frequency_cm-1": 399, "symmetry": "A1", "area_percent_of_strongest": 44, "kinetic_energy_and_motion": "O 66%, Sc 15%, Mg 15%; stretches Sc–O"}, {"frequency_cm-1": 425, "symmetry": "B2", "area_percent_of_strongest": 6, "kinetic_energy_and_motion": "O 63%, Sc 24%; stretches Sc–O"}, {"frequency_cm-1": 432, "symmetry": "A1", "area_percent_of_strongest": 18, "kinetic_energy_and_motion": "Mg 37%, O 31%, Sc 30%"}, {"frequency_cm-1": 438, "symmetry": "A1", "area_percent_of_strongest": 6, "kinetic_energy_and_motion": "Mg 51%, Sc 38%"}, {"frequency_cm-1": 459, "symmetry": "B2", "area_percent_of_strongest": 5, "kinetic_energy_and_motion": "O 40%, Sc 27%, Mg 27%"}, {"frequency_cm-1": 510, "symmetry": "B2", "area_percent_of_strongest": 12, "kinetic_energy_and_motion": "O 71%, Mg 25%; stretches Mg–O"}, {"frequency_cm-1": 513, "symmetry": "A1", "area_percent_of_strongest": 26, "kinetic_energy_and_motion": "O 73%; stretches Mg–O"}, {"frequency_cm-1": 521, "symmetry": "B1", "area_percent_of_strongest": 47, "kinetic_energy_and_motion": "O 87%; stretches Sc–O"}, {"frequency_cm-1": 522, "symmetry": "A2", "area_percent_of_strongest": 6, "kinetic_energy_and_motion": "O 87%; stretches Sc–O"}, {"frequency_cm-1": 558, "symmetry": "A1", "area_percent_of_strongest": 81, "kinetic_energy_and_motion": "O 81%; stretches Sc–O and Mg–O"}, {"frequency_cm-1": 603, "symmetry": "B2", "area_percent_of_strongest": 8, "kinetic_energy_and_motion": "O 75%; stretches Mg–O and Sc–O"}, {"frequency_cm-1": 604, "symmetry": "A1", "area_percent_of_strongest": 5, "kinetic_energy_and_motion": "O 90%; bends BO₃ groups"}, {"frequency_cm-1": 612, "symmetry": "B2", "area_percent_of_strongest": "<1", "kinetic_energy_and_motion": "O 90%; bends BO₃ groups"}, {"frequency_cm-1": 612, "symmetry": "A1", "area_percent_of_strongest": 3, "kinetic_energy_and_motion": "O 92%; bends BO₃ groups"}, {"frequency_cm-1": 624, "symmetry": "B2", "area_percent_of_strongest": 4, "kinetic_energy_and_motion": "O 90%; bends BO₃ groups"}, {"frequency_cm-1": 636, "symmetry": "B2", "area_percent_of_strongest": 8, "kinetic_energy_and_motion": "O 83%; bends BO₃ groups"}, {"frequency_cm-1": 636, "symmetry": "A1", "area_percent_of_strongest": 21, "kinetic_energy_and_motion": "O 89%; bends BO₃ groups"}, {"frequency_cm-1": 652, "symmetry": "B2", "area_percent_of_strongest": 2, "kinetic_energy_and_motion": "O 91%; bends BO₃ groups"}, {"frequency_cm-1": 672, "symmetry": "A1", "area_percent_of_strongest": 100, "kinetic_energy_and_motion": "O 89%; bends BO₃ groups"}, {"frequency_cm-1": 683, "symmetry": "A1", "area_percent_of_strongest": 86, "kinetic_energy_and_motion": "O 89%; stretches Sc–O"}, {"frequency_cm-1": 698, "symmetry": "B2", "area_percent_of_strongest": 3, "kinetic_energy_and_motion": "O 84%; stretches Sc–O"}, {"frequency_cm-1": 721, "symmetry": "B1", "area_percent_of_strongest": "<1", "kinetic_energy_and_motion": "B 78%, O 22%; bends BO₃ groups"}, {"frequency_cm-1": 722, "symmetry": "A2", "area_percent_of_strongest": "<1", "kinetic_energy_and_motion": "B 77%, O 23%; bends BO₃ groups"}, {"frequency_cm-1": 732, "symmetry": "A2", "area_percent_of_strongest": "<1", "kinetic_energy_and_motion": "B 78%, O 22%; bends BO₃ groups"}, {"frequency_cm-1": 732, "symmetry": "B1", "area_percent_of_strongest": "<1", "kinetic_energy_and_motion": "B 78%, O 22%; bends BO₃ groups"}, {"frequency_cm-1": 938, "symmetry": "B2", "area_percent_of_strongest": "<1", "kinetic_energy_and_motion": "O 98%; stretches B–O symmetrically"}, {"frequency_cm-1": 942, "symmetry": "A1", "area_percent_of_strongest": 16, "kinetic_energy_and_motion": "O 97%; stretches B–O symmetrically"}, {"frequency_cm-1": 957, "symmetry": "B2", "area_percent_of_strongest": 2, "kinetic_energy_and_motion": "O 97%; stretches B–O symmetrically"}, {"frequency_cm-1": 963, "symmetry": "A1", "area_percent_of_strongest": 33, "kinetic_energy_and_motion": "O 99%; stretches B–O symmetrically"}, {"frequency_cm-1": 1175, "symmetry": "A1", "area_percent_of_strongest": 11, "kinetic_energy_and_motion": "B 76%, O 24%; stretches B–O antisymmetrically"}, {"frequency_cm-1": 1210, "symmetry": "B2", "area_percent_of_strongest": 19, "kinetic_energy_and_motion": "B 76%, O 24%; stretches B–O antisymmetrically"}, {"frequency_cm-1": 1216, "symmetry": "A1", "area_percent_of_strongest": 15, "kinetic_energy_and_motion": "B 76%, O 24%; stretches B–O antisymmetrically"}, {"frequency_cm-1": 1311, "symmetry": "A1", "area_percent_of_strongest": 13, "kinetic_energy_and_motion": "B 73%, O 26%; stretches B–O antisymmetrically"}, {"frequency_cm-1": 1317, "symmetry": "B2", "area_percent_of_strongest": 15, "kinetic_energy_and_motion": "B 69%, O 30%; stretches B–O antisymmetrically"}, {"frequency_cm-1": 1335, "symmetry": "B2", "area_percent_of_strongest": 12, "kinetic_energy_and_motion": "B 73%, O 27%; stretches B–O antisymmetrically"}, {"frequency_cm-1": 1364, "symmetry": "B2", "area_percent_of_strongest": 4, "kinetic_energy_and_motion": "B 70%, O 30%; stretches B–O antisymmetrically"}, {"frequency_cm-1": 1385, "symmetry": "A1", "area_percent_of_strongest": 19, "kinetic_energy_and_motion": "B 70%, O 29%; stretches B–O antisymmetrically"}], "optical_modes_by_where_symmetry_allows_them": {"Raman": "14A2", "Raman and infrared": "27A1 + 13B1 + 27B2"}, "mean_electronic_permittivity": 3.3}, "ground_state": {"method": "r²SCAN", "program": "dft", "energy_above_hull_meV_per_atom": 18, "magnetic_order": "none"}, "notes_on_the_results": {"notes": ["The line at 683 cm⁻¹ is 86% as strong as the strongest, so a small error could make them change places.", "In the vibration at 672 cm⁻¹, with the largest move of an atom taken as 0.1 Å, the first-order changes of length include −0.01 to +0.02 Å for B–O (1.36 to 1.40 Å long, and changing most at 1.36), −0.01 to +0.11 Å for Sc–O (1.95 to 2.30 Å long, and changing most at 2.14) and −0.07 to +0.02 Å for Mg–O (2.00 to 2.18 Å long, and changing most at 2.00).", "For the three strongest lines, the sites with at least 15% of the kinetic energy are: O5 (32%), O7 (19%) and O1 (19%) in the A1 line at 672 cm⁻¹; O8 (65%) in the A1 line at 683 cm⁻¹; O1 (39%) in the A1 line at 558 cm⁻¹. An element's sites are numbered in the structure's order.", "Polar modes are given at their transverse frequencies, with only the Raman area that is scattered within about 15 cm⁻¹ of those. Their longitudinal and oblique waves scatter at other frequencies, up to 1424 cm⁻¹, and are left out of the lines, the total and the shares.", "The remaining notes are on the crystal's structure and ground state.", "The crystal lies 18 meV per atom above another structure of this formula, one from OQMD in space group Pnma."]}, "run_times": {"this_property": ["r²SCAN DFPT Γ-point phonons, permittivity and Born charges with their ground state (28 atoms, 32 k-points, further k-points of its own for the field's response): 2.5 min on 16 vCPUs (Intel Xeon).", "r²SCAN DFPT Raman tensors and χ⁽²⁾ with their ground state (28 atoms, 20 k-points, 63-point k-mesh for the density and further k-points of its own for the field's response): 3.4 min on 16 vCPUs (Intel Xeon).", "Together these used 94 vCPU-minutes."]}}